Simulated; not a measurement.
{"formula": "Ba3SrN2F2", "space_group": "Cm", "property": "effective masses", "method": {"name": "r²SCAN without spin–orbit coupling or phonons, as the bare bands' conductivity masses, averaged over each edge's carriers at 300 K", "program": "The DFT code and BoltzTraP2 26.3.1", "known_error": "We have no test on bands as narrow as its holes', whose masses depend strongly on the functional, and whose real carriers often hop as small polarons, while in our tests the electrons' masses of 12 semiconductors were 8% off HSE06's."}, "notes": ["A carrier's mass is the harmonic mean over directions.", "The distance to the next band is the least at one k-point, among the states within 0.1 eV of the edge.", "Coordinates of k are in the reciprocal axes of the conventional cell.", "The remaining notes are on the crystal's structure and ground state.", "The gap in r²SCAN is typically 20 to 30% too narrow, by our tests."], "structure": {"cell": {"a": 13.252, "b": 3.918, "c": 6.832, "beta": 99.78}, "sites": [["Ba", "2a", 0, 0, 0], ["Ba", "2a", 0.2276, 0, 0.7363], ["Ba", "2a", 0.4973, 0, 0.4917], ["Sr", "2a", 0.7211, 0, 0.2358], ["N", "2a", 0.1115, 0, 0.3585], ["N", "2a", 0.6103, 0, 0.8665], ["F", "2a", 0.3428, 0, 0.1334], ["F", "2a", 0.8486, 0, 0.5698]], "relaxed_in": "r²SCAN", "starting_structure": "a calculated one, made by putting other elements into a structure from the Materials Project or the Crystallography Open Database and relaxing it with the learned potential PET-OMat"}, "values": {"electron_mass_mₑ": 0.62, "electron_masses_by_direction_mₑ": {"along b": 0.55, "at 19° from a": 0.56, "at 19° from the normal to the ab plane": 0.81}, "electron_density_of_states_mass_mₑ": 0.92, "effective_density_of_conduction_states_at_300_K_per_cm3": 2.2e+19, "conduction_bottom_at": "zone-boundary point k = (1, 0, 0)", "distance_to_the_next_conduction_band_eV": 0.76, "hole_mass_mₑ": 9.3, "hole_masses_by_direction_mₑ": {"at 3° from the normal to the ab plane": 5.9, "along b": 8.1, "at 3° from a": 38}, "hole_density_of_states_mass_mₑ": 19, "effective_density_of_valence_states_at_300_K_per_cm3": 2.1e+21, "valence_top_at": "near k = (1, 0.11, 0)", "distance_to_the_next_valence_band_eV": 0.01}, "ground_state": {"method": "r²SCAN", "program": "dft", "energy_above_hull_meV_per_atom": 3, "magnetic_order": "none"}, "notes_on_the_results": {"notes": ["The valence band comes within 0.02 eV of its top at the zone-boundary point k = (1, 0, 0) too."]}, "run_times": {"this_property": ["r²SCAN single point with band energies, 2 runs (8 atoms, 60 k-points): 6 s (bands at 1 k-point) and 22 s (bands at 91 k-points) on 4 vCPUs (AMD EPYC).", "r²SCAN single point with band energies, 4 runs (8 atoms, 60 k-points): from 11 s (bands at 261 k-points) to 14 s (bands at 298 k-points) on 16 vCPUs (AMD EPYC), summing to 49 s.", "BoltzTraP2, band interpolation and Boltzmann transport (8 atoms, 6 bands, 618 irreducible k-points): 9 s on 4 vCPUs (AMD EPYC).", "Together these used 16 vCPU-minutes."]}}